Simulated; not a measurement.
{"step": "AlH(CH3)2* + TiI4* → AlH(CH3)2I* + TiI3*", "face": "Al₃Ti(110)", "about": "Part of a network of reactions for the thermal atomic layer deposition of Al3Ti on itself. The slab was cut from the crystal at rev-vdW-DF2's lattice (a = 3.833, c = 8.610 Å), and is 8.1 Å thick, with its lowest 57% of atoms held and Al outermost. In rev-vdW-DF2 it had the lowest surface energy of 23 endings of 9 low-index faces that aren't polar, each in its smallest cell, at chemical potentials midway between those of the film's equilibria with its two neighbouring solids. In rev-vdW-DF2's tests of this slab with Cl, CO and an adatom, a finer k-mesh than the energies' moved an energy of adsorption by up to 0.03 eV (1.9%), a wider cell (where the site was the same) by 0.007 eV (0.5%), and more held layers by 0.07 eV (4.5%), where the percentages are of those energies' mean size.", "method": "Plane-wave PAW DFT in our DFT code. rev-vdW-DF2 made the structures and vibrations, from starts that learned potentials proposed, and r²SCAN+rVV10, optB88-vdW and RPBE are single points on those structures. optB88-vdW is close kin to rev-vdW-DF2, so their agreement shows little, and RPBE has no dispersion, so it binds large fragments too weakly. A star marks what is adsorbed. Each fragment is alone in its cell on a clean face, where a film that grows is crowded and rough. Energies are electronic, with no zero-point energy unless they say so. The slab is Al66Ti18, with its lowest 48 atoms held, in a cell of 1.40 nm² by 25 Å, with a dipole correction. Its k-mesh is 2×2 shifted for structures and 3×3 shifted for energies, which are extrapolated from a Gaussian smearing of 0.2 eV. Each energy had a search for lower electronic states. rev-vdW-DF2's also tested for a magnet, and the other methods have spin only where it found one. Wavenumbers are with the slab held still, so by the reduced mass the stretch of a bond to one of its atoms is too low, by up to about half where that atom is much the lighter. Reactants and products are each at their lowest found, and apart, from runs that aren't among those timed here. For a metal complex that any cycle doses, a whole silane, H2, O2, O3 and N2O, that is only among the forms in which it lands from the gas. Atoms count as bonded within 1.22 times the sum of their covalent radii plus 0.1 Å, and hollows of different stacking aren't told apart.", "search": "The learned potential PET-MAD began 18 scans and 40 guesses with the bonds half made, and refined the lowest, which it also tried at 24 other places. Another learned potential climbed from 32 copies of the lowest tops. DFT tried 2 of the lowest paths, and a lower one may exist. Moves between sites and conformers are taken to be faster than the step. One calculator jumped between all these structures, which is the likely cause of any warning on its trajectory's energy.", "known_errors": ["Against 15 barriers of small molecules on Ru, Rh, Ir and NiAl, derived from measurements (three are those of functionals that match molecular beams, one of them RPBE), the mean absolute error was 0.41 eV (46% of the mean size) in rev-vdW-DF2, 0.50 (55%) in r²SCAN+rVV10, 0.35 (39%) in optB88-vdW and 0.16 (18%) in RPBE. On average rev-vdW-DF2 put the 7 from the gas 0.56 eV (77%) too low, the 5 splittings on the surface 0.29 eV (31%) too low and the 3 recombinations 0.28 eV (22%) too high. In rev-vdW-DF2, 29 differences between them of over 0.2 eV (0.87 on average) were 58% off, and 86% had the right sign. So rev-vdW-DF2 missed our pass mark (0.2 eV and 25%, with differences under 50% off and 85% right in sign). RPBE met it. Trends between faces are barely tested. No measured case had a halogen, a precursor or a large ligand, or was on Mo or a silicide.", "In all 26 whole reactions that were checked against tabulated enthalpies (of metal halides, carbonyls and RuO₄), all four methods put the way from the gaseous precursor to the film too far uphill, by a mean 1.6 to 1.9 eV a molecule (47% to 57% of the mean size). Their spread doesn't show this error, and how it's shared among the steps is unknown.", "A random 162 steps were searched again on PET-MAD alone, about three times as hard and from another seed. In rev-vdW-DF2 its top was over 0.1 eV lower (about 14% of a typical barrier) in 24, and that much higher in 11. Only 10 of the lower ones were converged saddles that lead to the products, and those were at most 0.5 eV lower.", "As a test of the program alone, VASP made r²SCAN+rVV10 single points on the same structures for 1099 steps of smaller fragments without spin. Its barriers differed from our DFT code's by a mean 0.004 eV (0.6% of their mean size), and by at most 0.03."], "outcome": "The top is a saddle that was converged on DFT's forces, with a negative curvature along its mode. DFT relaxations from its two sides gave the structures before and after it. Those could stop at 0.05 eV/Å, so either may be a shelf and no true minimum.", "top_above_the_reactants_eV": {"rev-vdW-DF2": 0.11, "r²SCAN+rVV10": 0.15, "optB88-vdW": 0.08, "RPBE": 0.31, "range": "0.23 eV, 142% of their mean size (0.07 eV without RPBE)"}, "reaction_energy_eV": {"rev-vdW-DF2": -0.12, "r²SCAN+rVV10": 0.01, "optB88-vdW": -0.12, "RPBE": -0.05, "range": "0.13 eV, of values near zero (0.13 eV without RPBE)", "signs": "too near zero to tell"}, "rates": {"about": "By transition-state theory, at kT/h over the highest in free energy of the top and the two sides, with no tunnelling, diffusion or count of equivalent paths. Where two fragments meet, a constant is per site, and is to be multiplied by both coverages. The adsorbate's atoms vibrate harmonically on a rigid slab, with imaginary modes and those under 50 cm⁻¹ raised to that, which understates the entropy of what is loosely bound.", "°C": [200, 300, 400], "forward": {"rev-vdW-DF2_zero_point_change_to_the_top_eV": -0.02, "rev-vdW-DF2_prefactor_over_the_top_at_300_°C_per_s": "5.6e+12", "log10_rate_constant_per_s": {"rev-vdW-DF2": [11.7, 11.9, 12.1], "r²SCAN+rVV10": [11.3, 11.6, 11.8], "optB88-vdW": [12.1, 12.3, 12.4], "RPBE": [9.6, 10.2, 10.6], "range": [2.5, 2.1, 1.8], "range_without_RPBE": [0.8, 0.7, 0.6]}}, "backward": {"rev-vdW-DF2_zero_point_change_to_the_top_eV": 0.0, "rev-vdW-DF2_prefactor_over_the_top_at_300_°C_per_s": "7.9e+11", "log10_rate_constant_per_s": {"rev-vdW-DF2": [9.5, 9.9, 10.2], "r²SCAN+rVV10": [10.5, 10.7, 10.9], "optB88-vdW": [9.9, 10.2, 10.5], "RPBE": [8.1, 8.8, 9.2], "range": [2.4, 1.9, 1.7], "range_without_RPBE": [1.0, 0.8, 0.7]}}}, "in_rev-vdW-DF2": {"apart": {"AlH(CH3)2*": "Al to 2 Al and 1 Ti; C to 1 Al; H to 1 Al", "TiI4*": "Ti to 4 Al and 1 Ti; I to 1 Al (×4)", "AlH(CH3)2I*": "Al to 2 Al and 1 Ti; H to 1 Ti; I to 2 Al", "TiI3*": "Ti to 4 Al and 1 Ti; I to 1 Al (×2); I to 2 Al"}, "along_the_path": {"before": {"eV_against_the_top_on_the_structures_mesh": -0.12, "parting_Ti11–I13_Å": 2.92, "forming_Al1–I13_Å": 3.51, "bonded": "Al to 2 Al and 1 Ti; H to 1 Ti; Ti to 4 Al and 1 Ti; I to 1 Al (×4)"}, "top": {"eV_against_the_top_on_the_structures_mesh": 0.0, "parting_Ti11–I13_Å": 3.84, "forming_Al1–I13_Å": 3.15, "bonded": "Al to 2 Al and 1 Ti; H to 1 Ti; Ti to 4 Al and 1 Ti; I to 1 Al (×2); I to 2 Al (×2)"}, "after": {"eV_against_the_top_on_the_structures_mesh": -0.19, "parting_Ti11–I13_Å": 5.22, "forming_Al1–I13_Å": 2.75, "bonded": "Al to 2 Al and 1 Ti; C to 1 Al; H to 1 Al and 1 Ti; Ti to 4 Al and 1 Ti; I to 1 Al (×4)"}}, "at_the_top": {"bonds_to_the_slab_Å": {"Al1–Al(s)": [2.86, 2.9], "Al1–Ti(s)": [3.08], "H10–Ti(s)": [1.8], "Ti11–Ti(s)": [2.73], "Ti11–Al(s)": [2.79, 2.98, 2.98, 3.1], "I12–Al(s)": [2.78], "I13–Al(s)": [2.84, 3.01], "I14–Al(s)": [2.79], "I15–Al(s)": [2.89, 3.05]}, "own_bonds_Å": {"Al1–C2": 1.99, "Al1–C6": 1.98, "Al1–H10": 1.76, "Ti11–I12": 2.82, "Al1–I13": 3.15, "Ti11–I14": 2.77, "Ti11–I15": 2.91}, "bader_charge_e": -1.79, "bader_charges_e": {"Al1": 1.99, "C2": -0.72, "C6": -0.73, "Ti11": 1.03, "I12": -0.63, "I13": -0.65, "I14": -0.61, "I15": -0.61}, "work_function_eV": {"clean": 4.3, "with_it": 4.51}, "d_band_centre_of_the_bonded_atoms_when_clean_eV": 1.23, "moment_of_the_cell_μB": 0.98, "largest_move_of_a_slab_atom_Å": 0.13, "wavenumbers_cm-1": "21i 21 28 35 51 59 61 70 74 77 84 91 94 110 113 128 133 147 157 168 179 183 198 226 228 539 579 593 635 648 704 912 1164 1171 1382 1389 1390 1397 1596 2909 2910 2976 2979 2996 3009", "structure_Å": "Al1 0.00 0.00 1.85; C2 -1.70 0.31 2.83; H3 -1.94 1.37 2.97; H4 -2.58 -0.18 2.37; H5 -1.55 -0.13 3.83; C6 1.65 0.40 2.88; H7 2.58 0.01 2.44; H8 1.78 1.48 3.06; H9 1.51 -0.08 3.86; H10 0.07 -1.16 0.52; Ti11 3.03 -5.03 1.48; I12 4.10 -2.83 2.87; I13 -0.08 -3.06 2.57; I14 1.33 -6.74 2.84; I15 5.29 -6.51 2.57; Ti(s) 0.06 -0.56 -1.18; Al(s) 1.46 1.67 -0.03; Al(s) -1.35 1.68 -0.03; Ti(s) 2.78 -4.89 -1.24; Al(s) 1.38 -7.06 0.06; Al(s) 4.18 -2.66 0.10; Al(s) 4.15 -7.11 -0.02; Al(s) 1.46 -2.81 0.00; Al(s) -1.36 -2.81 0.04; Al(s) 6.86 -7.02 0.01"}}, "doubts": ["Some of these results are doubtful; see the notes after them."], "notes_on_the_results": {"doubts": ["TiI4* has a moment in r²SCAN+rVV10 that differs from rev-vdW-DF2's by over 2 μB, so that energy may include the slab's own magnetism.", "The top has a moment in r²SCAN+rVV10 that differs from rev-vdW-DF2's by over 2 μB, so that energy may include the slab's own magnetism."]}, "run_times": ["a search for a fragment's poses with the learned potential PET-MAD (94 atoms): 1,845 s on 16 vCPUs (Intel Xeon).", "a search for a step's saddles with the learned potential PET-MAD (99 atoms): 3,796 s on 16 vCPUs (Intel Xeon).", "rev-vdW-DF2 search for a saddle and its ends in our DFT code, with the learned potential PET-MAD choosing the steps (99 atoms): 1,655 s on 16 vCPUs (Intel Xeon).", "rev-vdW-DF2 relaxation of a slab in our DFT code (84 atoms): 22 s on 16 vCPUs (AMD EPYC).", "rev-vdW-DF2 single point on a slab in our DFT code, with a search for lower electronic states, 3 runs (84 to 99 atoms): 16 to 228 s each on 16 vCPUs (AMD EPYC).", "r²SCAN+rVV10 single point on a slab in our DFT code, with a search for lower electronic states, 2 runs (84 to 99 atoms): 87 to 1,222 s each on 16 vCPUs (AMD EPYC).", "optB88-vdW single point on a slab in our DFT code, with a search for lower electronic states, 2 runs (84 to 99 atoms): 23 to 309 s each on 16 vCPUs (AMD EPYC, Intel Xeon).", "RPBE single point on a slab in our DFT code, with a search for lower electronic states, 2 runs (84 to 99 atoms): 21 to 187 s each on 16 vCPUs (AMD EPYC, Intel Xeon).", "searches for saddles and their ends with a learned potential, and not DFT (99 atoms): 24 s on one shared H100.", "rev-vdW-DF2 force constants of an adsorbate by finite differences in our DFT code, 3 runs (99 atoms): 463 to 1,927 s each on 16 vCPUs (AMD EPYC, Intel Xeon)."]}